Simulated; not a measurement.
{"formula": "Cs2Cu2PdBr6", "space_group": "C2/m", "property": "spin–orbit splittings at the band edges", "method": {"name": "r²SCAN with spin–orbit coupling", "program": "dft", "known_error": "In our tests on 11 semiconductors with no atom heavier than tellurium, r²SCAN's split-off energies were typically 5% under the measured ones (in Carrier and Wei, arXiv:cond-mat/0403409), while its gaps are usually too narrow, and its spin splittings have had only one test against measurement (Sakano et al., arXiv:1205.3005)."}, "notes": ["The bands, and so the gap, were made self-consistent with spin–orbit coupling, with no atom moved.", "The crystal has an inversion, which with time reversal keeps every level twofold, so no band's spins are split.", "Coordinates of k are in the reciprocal axes of the conventional cell.", "The remaining notes are on the crystal's structure and ground state.", "r²SCAN binds monovalent Cu in halides too weakly against divalent Cu and the metal, by 0.3 to 0.5 eV for each Cu atom in our tests against measurement. So it makes the real CuCl, CuBr and CuI unstable, and halides with less Cu too stable.", "r²SCAN+rVV10 puts Cu's and Ag's filled d levels too high, so such a compound's gap is typically 1 to 2 eV too narrow, and can close."], "values": {"r²SCAN_gap_without_the_coupling_eV": 0.66, "r²SCAN_gap_with_the_coupling_eV": 0.66, "valence_top_at": "near k = (0, 0, 0.42)", "conduction_bottom_at": "near k = (0.02, 0.48, −0.5)", "valence_spin_splitting_meV": 0, "valence_spin_splitting_coefficient_α_eV_Å": 0, "conduction_spin_splitting_meV": 0, "conduction_spin_splitting_coefficient_α_eV_Å": 0}, "structure": {"cell": {"a": 14.547, "b": 7.297, "c": 6.234, "beta": 97.07}, "sites": [["Cs", "4i", 0.1967, 0, 0.7305], ["Cu", "4i", 0.4818, 0, 0.2721], ["Pd", "2a", 0, 0, 0], ["Br", "4i", 0.3214, 0, 0.2629], ["Br", "8j", 0.0747, 0.236, 0.2465]], "relaxed_in": "r²SCAN+rVV10", "starting_structure": "a calculated one from the Alexandria database"}, "ground_state": {"method": "r²SCAN+rVV10", "program": "dft", "energy_above_hull_meV_per_atom": 17, "magnetic_order": "none"}, "notes_on_the_results": {"notes": ["Without the coupling, neither edge is a threefold level that lies clear of the other bands, so no split-off energy is given."]}, "run_times": {"this_property": ["r²SCAN single point, 2 runs (11 atoms): 15 s (36 k-points) and 34 s (120 k-points) on 4 vCPUs (Intel Xeon).", "r²SCAN single point with band energies, 2 runs (11 atoms, 70 k-points): 11 s (bands at 42 k-points) and 25 s (bands at 123 k-points) on 16 vCPUs (Intel Xeon).", "r²SCAN single point with band energies (11 atoms, 70 k-points, bands at 15 k-points): 29 s on 4 vCPUs (Intel Xeon).", "r²SCAN+SOC single point with band energies (11 atoms, 48 k-points, with a search for the band edges over many further k-points): 30 s on 16 vCPUs (Intel Xeon).", "Together these used 23 vCPU-minutes."]}}